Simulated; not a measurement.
{"formula": "Na(H3PO4)(HSO4)", "space_group": "P2_1", "property": "lattice thermal conductivity", "of": {"temperature_K": 300}, "method": {"name": "the phonons' Boltzmann equation with three-phonon, four-phonon and isotope scattering, and wave-like tunnelling between branches, on forces from r²SCAN+rVV10", "program": "The DFT code, phono3py 4.13 and FourPhonon 1.3, with our own scripts for the force constants", "known_error": "In our tests near 300 K, some in PBEsol, crystals that were too anharmonic for this method or had imaginary modes came out at 0.3 to 4 times the measured value."}, "notes": ["The crystal is taken as perfectly ordered, and any mixing of its elements on one kind of site, as in a solid solution, would usually lower the conductivity, and greatly if their masses differ widely.", "An element's sites are numbered in the order in which the structure lists them.", "Wavevectors q are in the reciprocal axes of the conventional cell.", "The remaining notes are on the crystal's structure and ground state.", "The gap in r²SCAN+rVV10 is typically 20 to 30% too narrow, by our tests."], "caution": "Some of these results are doubtful; see the notes after them.", "structure": {"cell": {"a": 5.416, "b": 6.71, "c": 8.483, "beta": 96.43}, "sites": [["Na", "2a", 0.0133, 0, 0.4461], ["H", "2a", 0.0884, 0.6398, 0.927], ["H", "2a", 0.1552, 0.5504, 0.2476], ["H", "2a", 0.4325, 0.0427, 0.868], ["H", "2a", 0.4556, 0.516, 0.7761], ["P", "2a", 0.1235, 0.251, 0.8803], ["S", "2a", 0.4588, 0.2676, 0.3613], ["O", "2a", 0.0105, 0.6374, 0.2664], ["O", "2a", 0.0466, 0.7643, 0.9853], ["O", "2a", 0.1799, 0.4596, 0.8286], ["O", "2a", 0.2862, 0.2766, 0.4802], ["O", "2a", 0.2798, 0.7684, 0.5791], ["O", "2a", 0.3622, 0.1361, 0.9429], ["O", "2a", 0.3999, 0.0609, 0.2801], ["O", "2a", 0.3999, 0.4234, 0.2396]], "relaxed_in": "r²SCAN+rVV10", "starting_structure": "a calculated one from the Materials Project"}, "values": {"conductivity_W_per_m_K": null}, "ground_state": {"method": "r²SCAN+rVV10", "program": "dft", "energy_above_hull_meV_per_atom": 0, "magnetic_order": "none"}, "notes_on_the_results": {"notes": ["The conductivity isn't settled, since the calculation gives its phonons a mean width of 13.9% of their frequencies, which is too wide for the method, whose limit is 8%. That width may be the method's error, since the crystal has stiff bonds, with phonons up to 3173 cm⁻¹, and where such bonds swing, as in a molecular ion, this method can overstate four-phonon scattering. Without four-phonon scattering, whose calculated rates are unsure once they are so high, the mean width would be 4.2%. The fitted force constants give no imaginary phonon.", "Much of the heat would pass by tunnelling between modes, which this method overestimates in a crystal of weakly bound layers, chains or molecules. The solution itself came to 1.01 W/(m K), as a mean over directions. That and the figures below may be far off, and count as no values. In our tests, crystals that were too anharmonic mostly came out at 0.4 to 0.9 times their measured conductivities, but CuI at 4 times. The force constants were fitted to the forces in 142 randomly displaced supercells, with Born charges found by perturbation theory with r²SCAN.", "By direction, the solution came to 1.09 W/(m K) along a, 1.14 along b and 0.84 along c, and its principal values are 0.69, 1.14 and 1.19. The lowest lies 27° from the normal to a and b. The lowest isn't settled, since much of it is tunnelling between modes, which this method overestimates across weakly bound layers or chains.", "The heat capacity is 2.16 MJ/(m³ K). In displacements as large as classical thermal motion's, the cubic forces are 15% of the harmonic ones. The strongest bonds set that figure, which says little of a loosely held atom. Over all the modes, most of which carry little heat, the phonons' widths are on average 13.9% of their frequencies, and would be 4.2% without four-phonon scattering. Four-phonon collisions make 40% of the scattering of those that carry the heat.", "Half of the heat is carried by phonons below 47 cm⁻¹, and nine tenths below 194, in a spectrum that reaches 3173 and whose widest gap runs from 1392 to 2837. Half is carried by free paths of over 4.2 nm, in modes that hold 0.57% of the heat capacity. Half is carried by phonons that are faster than 2.3 km/s, and half by those that live longer than 1.6 ps. These medians follow whichever modes still carry the heat, so more scattering can raise them.", "By frequency, in steps of 50 cm⁻¹ from zero, the shares of the heat are 59, 21, 6, 4, 3, 0, 0, 0, 0 and 2%, with 4% above 500. By branch, counted from the lowest at each wavevector, the first 6 carry 28, 20, 23, 2, 2 and 2%, and the other 84 together 23%.", "These are the 8 modes with the largest shares of the heat on this mesh of 175 wavevectors, each with its number of equivalent wavevectors, its frequency, speed and lifetime, and their joint share: branch 3 at q = (0, 1/5, 0), ×2, 47 cm⁻¹, 4.1 km/s, 4.0 ps, 7.5%; branch 1 at q = (1/7, 1/5, 0), ×4, 26 cm⁻¹, 2.7 km/s, 3.9 ps, 4.9%; branch 3 at q = (0, 0, 1/5), ×2, 32 cm⁻¹, 3.8 km/s, 3.5 ps, 4.2%; branch 1 at q = (1/7, 0, 0), ×2, 24 cm⁻¹, 2.8 km/s, 5.5 ps, 4.0%; branch 2 at q = (0, 0, 1/5), ×2, 23 cm⁻¹, 2.6 km/s, 6.5 ps, 3.7%; branch 1 at q = (0, 1/5, 1/5), ×4, 26 cm⁻¹, 2.4 km/s, 3.1 ps, 3.0%; branch 3 at q = (1/7, 0, 0), ×2, 39 cm⁻¹, 4.1 km/s, 1.9 ps, 3.0%; branch 1 at q = (1/7, 1/5, −1/5), ×4, 25 cm⁻¹, 1.9 km/s, 4.4 ps, 2.5%. The modes nearest Γ also stand for the longer waves that the mesh misses, so their shares, and those of the lowest frequencies, depend on the mesh. The four-phonon rates are sampled at random, so the lifetime and share of a mode that is scattered mostly that way can be far off.", "It would be 31% higher without four-phonon scattering, the same with one isotope of each element, and the same by relaxation times, which treat every collision as resisting the flow. Tunnelling between modes gives 70% of it, or 0.71 W/(m K), which is left out of the shares of the heat above. Our own correction for the longest sound waves, which phono3py's mesh samples poorly, gives 6% of the conductivity. In grains of 100 nm, whose walls scatter every phonon, it is 0.99 W/(m K), or 98% as much. That includes 0.71 W/(m K) of tunnelling, which was calculated again with the walls' scattering added to the modes' widths. Of the heat in those grains, tunnelling aside, half is carried below 47 cm⁻¹ and nine tenths below 206, and the lowest three branches carry 70%. Tunnelling isn't calculated again for the mean values without four-phonon scattering and with one isotope of each element, but is held at 0.71 W/(m K).", "By the fitted force constants, the lowest optical mode at Γ is 63 cm⁻¹, with 83% of its kinetic energy on O (23% on O6 and 13% on O2); and the lowest mode of the waves that double the cell, at q = (0, 1/2, 0), is 41 cm⁻¹, with 64% of its kinetic energy on O (13% on O6 and 11% on O1), 13% on Na and 12% on P. A mode can be low because its atoms are heavy, so these shares needn't show which atom is held most loosely.", "At 300 K its phonons are strongly damped. Heat then also shifts their frequencies, which is left out, and can change the value by a third or more. The widths and the four-phonon share may be too high, and the conductivity too low, since the crystal has stiff bonds, with phonons up to 3173 cm⁻¹, and where such bonds swing, as in a molecular ion, this method can overstate four-phonon scattering. Hydrogen's zero-point motion is large, and its effect on the force constants is left out. In our test, r²SCAN gave LiH 1.5 times its measured conductivity, and NaH 3 times a pressed pellet's.", "A separate calculation of its harmonic spectrum, by frozen waves, found no imaginary mode at its own wavevectors."]}, "run_times": {"this_property": ["Drawing of randomly displaced supercells: 7 s on 4 vCPUs (AMD EPYC).", "r²SCAN+rVV10 single point, 146 runs: from 5 s (90 atoms, 4 k-points) to 28 s (150 atoms, 6 k-points) on 16 vCPUs (AMD EPYC), summing to 27 min.", "r²SCAN DFPT permittivity and Born charges with their ground state (30 atoms, 36 k-points, further k-points of its own for the field's response): 15 s on 16 vCPUs (AMD EPYC).", "phono3py and FourPhonon, phonon Boltzmann transport with three-phonon scattering and randomly sampled four-phonon processes, after a fit of force constants to given forces (30 atoms, 175 three-phonon q-points): 31 min on 32 vCPUs (AMD EPYC).", "Together these used 24 vCPU-hours."]}}